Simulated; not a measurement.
{"step": "RuOF4* + Si* → RuOF3* + SiF*", "face": "Ru(0001)", "about": "Part of a network of reactions for the thermal atomic layer deposition of Ru on itself. The slab was cut from the crystal at rev-vdW-DF2's lattice (a = 2.711, c = 4.276 Å), and is 6.4 Å thick, with its lowest 50% of atoms held. In rev-vdW-DF2's tests of this slab with Cl, CO and an adatom, a finer k-mesh than the energies' moved an energy of adsorption by up to 0.01 eV (0.5%), a wider cell (where the site was the same) by 0.01 eV (0.6%), and more held layers by 0.07 eV (3.3%), where the percentages are of those energies' mean size.", "method": "Plane-wave PAW DFT in our DFT code. rev-vdW-DF2 made the structures and vibrations, from starts that learned potentials proposed, and r²SCAN+rVV10, optB88-vdW and RPBE are single points on those structures. optB88-vdW is close kin to rev-vdW-DF2, so their agreement shows little, and RPBE has no dispersion, so it binds large fragments too weakly. A star marks what is adsorbed. Each fragment is alone in its cell on a clean face, where a film that grows is crowded and rough. Energies are electronic, with no zero-point energy unless they say so. The slab is Ru64, with its lowest 32 atoms held, in a cell of 1.02 nm² by 22.5 Å, with a dipole correction. Its k-mesh is 2×2 shifted for structures and 3×3 shifted for energies, which are extrapolated from a Gaussian smearing of 0.2 eV. Each energy had a search for lower electronic states. rev-vdW-DF2's also tested for a magnet, and the other methods have spin only where it found one. Wavenumbers are with the slab held still, so by the reduced mass the stretch of a bond to one of its atoms is too low, by up to about half where that atom is much the lighter. Reactants and products are each at their lowest found, and apart, from runs that aren't among those timed here. For a metal complex that any cycle doses, a whole silane, H2, O2, O3 and N2O, that is only among the forms in which it lands from the gas. Atoms count as bonded within 1.22 times the sum of their covalent radii plus 0.1 Å, and hollows of different stacking aren't told apart.", "search": "The learned potential PET-MAD began 18 scans and 40 guesses with the bonds half made, and refined the lowest, which it also tried at 24 other places. Another learned potential climbed from 32 copies of the lowest tops. DFT tried 3 of the lowest paths, and a lower one may exist. Moves between sites and conformers are taken to be faster than the step. One calculator jumped between all these structures, which is the likely cause of any warning on its trajectory's energy.", "known_errors": ["Against 15 barriers of small molecules on Ru, Rh, Ir and NiAl, derived from measurements (three are those of functionals that match molecular beams, one of them RPBE), the mean absolute error was 0.41 eV (46% of the mean size) in rev-vdW-DF2, 0.50 (55%) in r²SCAN+rVV10, 0.35 (39%) in optB88-vdW and 0.16 (18%) in RPBE. On average rev-vdW-DF2 put the 7 from the gas 0.56 eV (77%) too low, the 5 splittings on the surface 0.29 eV (31%) too low and the 3 recombinations 0.28 eV (22%) too high. In rev-vdW-DF2, 29 differences between them of over 0.2 eV (0.87 on average) were 58% off, and 86% had the right sign. So rev-vdW-DF2 missed our pass mark (0.2 eV and 25%, with differences under 50% off and 85% right in sign). RPBE met it. Trends between faces are barely tested. No measured case had a halogen, a precursor or a large ligand, or was on Mo or a silicide.", "In all 26 whole reactions that were checked against tabulated enthalpies (of metal halides, carbonyls and RuO₄), all four methods put the way from the gaseous precursor to the film too far uphill, by a mean 1.6 to 1.9 eV a molecule (47% to 57% of the mean size). Their spread doesn't show this error, and how it's shared among the steps is unknown.", "A random 162 steps were searched again on PET-MAD alone, about three times as hard and from another seed. In rev-vdW-DF2 its top was over 0.1 eV lower (about 14% of a typical barrier) in 24, and that much higher in 11. Only 10 of the lower ones were converged saddles that lead to the products, and those were at most 0.5 eV lower.", "As a test of the program alone, VASP made r²SCAN+rVV10 single points on the same structures for 1099 steps of smaller fragments without spin. Its barriers differed from our DFT code's by a mean 0.004 eV (0.6% of their mean size), and by at most 0.03."], "outcome": "The top is a saddle that was converged on DFT's forces, with a negative curvature along its mode. DFT relaxations from its two sides gave the structures before and after it. Those could stop at 0.05 eV/Å, so either may be a shelf and no true minimum.", "top_above_the_reactants_eV": {"rev-vdW-DF2": 0.42, "r²SCAN+rVV10": 0.54, "optB88-vdW": 0.41, "RPBE": 0.41, "range": "0.13 eV, 29% of their mean size (0.13 eV without RPBE)"}, "reaction_energy_eV": {"rev-vdW-DF2": -1.67, "r²SCAN+rVV10": -1.67, "optB88-vdW": -1.67, "RPBE": -2.03, "range": "0.36 eV, 20% of their mean size (0.00 eV without RPBE)", "signs": "agree"}, "rates": {"about": "By transition-state theory, at kT/h over the highest in free energy of the top and the two sides, with no tunnelling, diffusion or count of equivalent paths. Where two fragments meet, a constant is per site, and is to be multiplied by both coverages. The adsorbate's atoms vibrate harmonically on a rigid slab, with imaginary modes and those under 50 cm⁻¹ raised to that, which understates the entropy of what is loosely bound.", "°C": [200, 300, 400], "forward": {"rev-vdW-DF2_zero_point_change_to_the_top_eV": -0.04, "rev-vdW-DF2_prefactor_over_the_top_at_300_°C_per_s": "1.5e+13", "log10_rate_constant_per_s": {"rev-vdW-DF2": [9.0, 9.8, 10.3], "r²SCAN+rVV10": [7.7, 8.7, 9.4], "optB88-vdW": [9.1, 9.8, 10.4], "RPBE": [9.1, 9.9, 10.4], "range": [1.4, 1.2, 1.0], "range_without_RPBE": [1.4, 1.1, 1.0]}}, "backward": {"rev-vdW-DF2_zero_point_change_to_the_top_eV": -0.05, "rev-vdW-DF2_prefactor_over_the_top_at_300_°C_per_s": "2.0e+12", "log10_rate_constant_per_s": {"rev-vdW-DF2": [-9.5, -5.7, -3.0], "r²SCAN+rVV10": [-10.9, -6.8, -3.9], "optB88-vdW": [-9.4, -5.6, -2.9], "RPBE": [-13.2, -8.7, -5.6], "range": [3.8, 3.1, 2.7], "range_without_RPBE": [1.5, 1.2, 1.0]}}}, "in_rev-vdW-DF2": {"apart": {"RuOF4*": "Ru to 3 Ru; F to 1 Ru (×3); O to 2 Ru", "Si*": "Si to 3 Ru", "RuOF3*": "Ru to 2 Ru; F to 1 Ru (×2); O to 1 Ru", "SiF*": "Si to 3 Ru"}, "along_the_path": {"before": {"eV_against_the_top_on_the_structures_mesh": -0.19, "parting_Ru1–F3_Å": 2.06, "forming_F3–Si7_Å": 2.81, "bonded": "Ru to 3 Ru; F to 1 Ru (×3); O to 2 Ru; Si to 3 Ru"}, "top": {"eV_against_the_top_on_the_structures_mesh": 0.0, "parting_Ru1–F3_Å": 2.37, "forming_F3–Si7_Å": 2.14, "bonded": "Ru to 3 Ru; F to 1 Ru (×3); O to 2 Ru; Si to 3 Ru"}, "after": {"eV_against_the_top_on_the_structures_mesh": -1.55, "parting_Ru1–F3_Å": 4.83, "forming_F3–Si7_Å": 1.59, "bonded": "Ru to 3 Ru; F to 1 Ru (×2); O to 2 Ru; Si to 3 Ru"}}, "at_the_top": {"bonds_to_the_slab_Å": {"Ru1–Ru(s)": [2.45, 2.65, 2.78], "F2–Ru(s)": [2.12], "F3–Ru(s)": [2.2], "F5–Ru(s)": [2.11], "O6–Ru(s)": [2.01, 2.11], "Si7–Ru(s)": [2.36, 2.39, 2.47]}, "own_bonds_Å": {"Ru1–F2": 2.04, "Ru1–F3": 2.37, "Ru1–F4": 1.89, "Ru1–F5": 1.99, "Ru1–O6": 2.09, "F3–Si7": 2.14}, "bader_charge_e": -1.21, "bader_charges_e": {"Ru1": 1.35, "F2": -0.59, "F3": -0.7, "F4": -0.53, "F5": -0.57, "O6": -0.86, "Si7": 0.7}, "work_function_eV": {"clean": 5.3, "with_it": 6.21}, "d_band_centre_of_the_bonded_atoms_when_clean_eV": -1.46, "largest_move_of_a_slab_atom_Å": 0.13, "wavenumbers_cm-1": "239i 60 81 114 135 149 160 169 180 193 216 282 291 295 311 318 330 444 460 489 596", "structure_Å": "Ru1 0.00 0.00 2.04; F2 0.68 1.92 2.19; F3 -2.02 1.23 2.16; F4 -0.33 -0.15 3.89; F5 1.82 -0.78 2.16; O6 -0.66 -1.91 1.52; Si7 -3.72 2.46 1.78; Ru(s) -1.03 -0.73 -0.06; Ru(s) 1.82 -0.69 0.05; Ru(s) 0.42 1.75 0.09; Ru(s) -2.24 1.61 0.00; Ru(s) 0.42 -3.02 0.08; Ru(s) -5.09 1.60 0.06; Ru(s) -3.65 4.12 0.07"}}, "run_times": ["a search for a fragment's poses with the learned potential PET-MAD (70 atoms): 624 s on 16 vCPUs (AMD EPYC).", "a search for a step's saddles with the learned potential PET-MAD (71 atoms): 1,153 s on 16 vCPUs (AMD EPYC).", "rev-vdW-DF2 search for a saddle and its ends in our DFT code, with the learned potential PET-MAD choosing the steps (71 atoms): 794 s on 16 vCPUs (AMD EPYC).", "rev-vdW-DF2 relaxation of a slab in our DFT code (64 atoms): 29 s on 16 vCPUs (AMD EPYC).", "rev-vdW-DF2 single point on a slab in our DFT code, with a search for lower electronic states, 3 runs (64 to 71 atoms): 16 to 310 s each on 16 vCPUs (AMD EPYC).", "r²SCAN+rVV10 single point on a slab in our DFT code, with a search for lower electronic states, 2 runs (64 to 71 atoms): 130 to 287 s each on 16 vCPUs (AMD EPYC).", "optB88-vdW single point on a slab in our DFT code, with a search for lower electronic states, 2 runs (64 to 71 atoms): 32 to 110 s each on 16 vCPUs (AMD EPYC, Intel Xeon).", "RPBE single point on a slab in our DFT code, with a search for lower electronic states, 2 runs (64 to 71 atoms): 24 to 58 s each on 16 vCPUs (AMD EPYC, Intel Xeon).", "searches for saddles and their ends with a learned potential, and not DFT (71 atoms): 17 s on one shared H100.", "rev-vdW-DF2 force constants of an adsorbate by finite differences in our DFT code, 2 runs (71 atoms): 236 to 322 s each on 16 vCPUs (AMD EPYC)."]}